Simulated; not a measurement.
{"formula": "Ga7AlO12", "space_group": "P-1", "property": "lattice thermal conductivity", "of": {"temperature_K": 600}, "method": {"name": "the phonons' Boltzmann equation with three-phonon, four-phonon and isotope scattering, and wave-like tunnelling between branches, on forces from r²SCAN", "program": "The DFT code, phono3py 4.13 and FourPhonon 1.3, with our own scripts for the force constants", "known_error": "In our test of r²SCAN near 300 K on 44 crystals that are bonded in three dimensions, it lay typically 13% above single crystals' measured values and 50% above polycrystals', and one in ten was off by a factor of 2."}, "notes": ["The conductivity is the ordered model's. Scattering by disorder is left out, so the disordered alloy's may be several times lower, above all where it mixes unlike masses.", "The conductivity is a mean over directions, for the perfect lattice as it is at 0 K, whether or not that survives to this temperature.", "The force constants were fitted to the forces in 142 randomly displaced supercells, with Born charges found by perturbation theory with r²SCAN.", "The strongest bonds set the cubic forces' share, which says little of a loosely held atom.", "The carriers' medians are weighted by the heat that each mode carries, and that of the free path needn't be the product of the other two. These medians follow whichever modes still carry the heat, so more scattering can raise them.", "Branches are counted from the lowest at each wavevector.", "The phonons' mesh has 125 wavevectors, and a listed mode's share of the heat is that of all its equivalent wavevectors together. The modes nearest Γ also stand for the longer waves that the mesh misses, so their shares, and those of the lowest frequencies, depend on the mesh.", "Tunnelling between branches is in the conductivity, and is left out of the shares of the heat and of the medians. Tunnelling isn't calculated again for any figure in grains, with one isotope or without four-phonon scattering.", "The grains' walls are taken to scatter every phonon.", "This cell is nearly made up of copies of a smaller one, whose branches it folds together, so tunnelling's share isn't settled. In our test, on structures that a learned potential relaxed and with its forces, practically pure MgO, Si and AlN in cells of 16 to 64 atoms got 11 to 25% less conductivity than in their own cells, and up to 22% of it counted as tunnelling, against under 1%.", "Wavevectors q are in the reciprocal axes of the conventional cell.", "The remaining notes are on the crystal's structure and ground state.", "The gap in r²SCAN is typically 20 to 30% too narrow, by our tests."], "values": {"conductivity_W_per_m_K": 6.4, "conductivity_by_axis_W_per_m_K": {"a": 6.0, "b": 6.2, "c": 7.0}, "principal_conductivities_W_per_m_K": [5.1, 6.3, 8.0], "isotopically_pure_conductivity_W_per_m_K": 6.5, "conductivity_in_100_nm_grains_W_per_m_K": 4.6, "lattice_thermal_diffusivity_mm2_per_s": 1.8, "isochoric_heat_capacity_MJ_per_m3_K": 3.65, "heat_carriers": {"median_free_path_nm": 44, "median_speed_km_per_s": 3.8, "median_lifetime_ps": 9.1, "percent_of_heat_capacity_that_carries_half_the_heat": 0.39}, "frequency_below_which_heat_is_carried_cm-1": {"50%": 71, "90%": 160}, "percent_of_heat_by_frequency_cm-1": {"0 to 50": 27, "50 to 75": 28, "75 to 100": 20, "100 to 125": 9, "125 to 150": 5, "150 to 175": 2, "175 to 200": 1, "200 to 225": 1, "225 to 250": 1, "over 250": 5}, "percent_of_heat_by_branch": {"1": 21, "2": 33, "3": 23, "4": 4, "5": 2, "6": 2, "7 to 120": 15}, "modes_that_carry_the_most_heat": [{"branch": 2, "at": "q = (0, 0, 1/5)", "equivalent_wavevectors": 2, "frequency_cm-1": 40, "speed_km_per_s": 4.6, "lifetime_ps": 36, "percent_of_heat": 3.8}, {"branch": 2, "at": "q = (1/5, 0, 0)", "equivalent_wavevectors": 2, "frequency_cm-1": 47, "speed_km_per_s": 4.7, "lifetime_ps": 30, "percent_of_heat": 3.7}, {"branch": 3, "at": "q = (0, 1/5, 0)", "equivalent_wavevectors": 2, "frequency_cm-1": 67, "speed_km_per_s": 6.6, "lifetime_ps": 14, "percent_of_heat": 3.5}, {"branch": 2, "at": "q = (0, 1/5, 0)", "equivalent_wavevectors": 2, "frequency_cm-1": 44, "speed_km_per_s": 4.5, "lifetime_ps": 30, "percent_of_heat": 3.3}, {"branch": 3, "at": "q = (0, 0, 1/5)", "equivalent_wavevectors": 2, "frequency_cm-1": 57, "speed_km_per_s": 6.6, "lifetime_ps": 15, "percent_of_heat": 3.2}, {"branch": 3, "at": "q = (1/5, 0, 1/5)", "equivalent_wavevectors": 2, "frequency_cm-1": 90, "speed_km_per_s": 6.8, "lifetime_ps": 12, "percent_of_heat": 2.8}, {"branch": 1, "at": "q = (1/5, 1/5, 0)", "equivalent_wavevectors": 2, "frequency_cm-1": 44, "speed_km_per_s": 3.7, "lifetime_ps": 36, "percent_of_heat": 2.7}, {"branch": 2, "at": "q = (1/5, 1/5, 1/5)", "equivalent_wavevectors": 2, "frequency_cm-1": 54, "speed_km_per_s": 4.5, "lifetime_ps": 22, "percent_of_heat": 2.5}], "heat_capacity_weighted_anharmonic_linewidth_percent_of_frequency": 2.8, "cubic_forces_at_classical_thermal_displacements_percent_of_harmonic": 20, "four_phonon_percent_of_heat_carrying_phonons_scattering": 7, "tunnelling_percent_of_conductivity": null}, "structure": {"cell": {"a": 7.48, "b": 7.593, "c": 8.363, "alpha": 72.73, "beta": 75.3, "gamma": 67.4}, "sites": [["Ga", "2i", 0.0273, 0.291, 0.2881], ["Ga", "2i", 0.0935, 0.0899, 0.7048], ["Ga", "2i", 0.1635, 0.6586, 0.0444], ["Ga", "2i", 0.2259, 0.4576, 0.4614], ["Ga", "2i", 0.2768, 0.0415, 0.0368], ["Ga", "2i", 0.3427, 0.8434, 0.4545], ["Ga", "2i", 0.4102, 0.4113, 0.7969], ["Al", "2i", 0.4709, 0.21, 0.2102], ["O", "2i", 0.0376, 0.3103, 0.5267], ["O", "2i", 0.0516, 0.276, 0.0557], ["O", "2i", 0.1235, 0.8831, 0.618], ["O", "2i", 0.1249, 0.8677, 0.1315], ["O", "2i", 0.197, 0.4721, 0.6954], ["O", "2i", 0.2207, 0.4358, 0.2195], ["O", "2i", 0.2924, 0.0622, 0.2753], ["O", "2i", 0.3099, 0.0189, 0.8047], ["O", "2i", 0.3752, 0.6338, 0.3697], ["O", "2i", 0.3802, 0.6229, 0.878], ["O", "2i", 0.4496, 0.2231, 0.4359], ["O", "2i", 0.4619, 0.1936, 0.9779]], "relaxed_in": "r²SCAN", "starting_structure": "an ordered model of a disordered alloy, made by putting other elements into a structure from the Materials Project or the Crystallography Open Database and relaxing it with the learned potential PET-OMat"}, "ground_state": {"method": "r²SCAN", "program": "dft", "energy_above_hull_meV_per_atom": 2, "magnetic_order": "none"}, "notes_on_the_results": {"notes": ["The direction of the lowest principal value lies 38° from b.", "The conductivity would be 6% higher without four-phonon scattering, and unchanged in the relaxation-time approximation.", "Our own correction for the longest sound waves, which phono3py's mesh samples poorly, gives 18% of the conductivity.", "A separate calculation of its harmonic spectrum, by frozen waves, found no imaginary mode at its own wavevectors."]}, "run_times": {"this_property": ["Drawing of randomly displaced supercells: 11 s on 4 vCPUs (Intel Xeon).", "r²SCAN single point, 146 runs: from 8 s (120 atoms, 2 k-points) to 83 s (200 atoms, 2×2×2 k-mesh) on 16 vCPUs (AMD EPYC), summing to 54 min.", "r²SCAN DFPT permittivity and Born charges with their ground state (40 atoms, 3×3×3 k-mesh, 3×3×3 k-mesh for the density and further k-points of its own for the field's response): 1.9 min on 16 vCPUs (AMD EPYC).", "phono3py and FourPhonon, phonon Boltzmann transport with three-phonon scattering and randomly sampled four-phonon processes, after a fit of force constants to given forces (40 atoms, 125 three-phonon q-points): 63 min on 16 vCPUs (Intel Xeon).", "Together these used 32 vCPU-hours."]}}